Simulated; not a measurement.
{"formula": "C19H13IN2O2", "space_group": "P2_1", "property": "orbital make-up of the electronic states", "method": {"name": "r²SCAN+rVV10, with Löwdin's projections of the states", "program": "our DFT code", "known_error": "In our tests on 61 crystals, our DFT code and VASP agreed within 0.05 eV on a centre and 1 point on a share nine times in ten, but another choice of orbitals often changes a share by 10 to 60% of itself, and typically moves a centre by 0.1 eV, or by 0.3 for an early metal's d and 0.7 for a metal's p."}, "notes": ["Our DFT code projects the states on free atoms' orbitals, made orthogonal by Löwdin's method, and our own script averages over energy, so counts and shares are approximate.", "A shell's centre is the mean energy of the middle 80% of its filled states, over all its element's atoms, and its marks are the means around their 10% and 90% points. Its count includes its share of the bonds, so a formally empty shell has one too.", "Energies are from the valence-band top, and states are counted down to −12 eV. A shell may have gaps between its marks, so its centre is a mean and needn't be a level. Weight in a distant band can pull a mark far out, and the centre too.", "The shares of the highest filled and the lowest empty state are means over any states that are degenerate with them. Those within 0.3 eV can differ, since a flatter band nearby can outweigh that state.", "The rest of the states lies in shells that aren't named, such as most elements' outer s, or in no orbital, as between the atoms.", "These states are calculated without spin–orbit coupling, which would split I 5p.", "The remaining notes are on the crystal's structure and ground state.", "In a crystal of molecules, the gap in r²SCAN+rVV10 was typically 35 to 45% narrower than by G₀W₀ in our tests."], "caution": "Some of these results are doubtful; see the notes after them.", "structure": {"cell": {"a": 8.89, "b": 7.892, "c": 11.159, "beta": 101.19}, "sites": [["C", "2a", 0.0124, -0.0049, 0.467], ["C", "2a", 0.0725, 0.4753, 0.7538], ["C", "2a", 0.085, 0.9833, 0.242], ["C", "2a", 0.1107, 0.482, 0.6352], ["C", "2a", 0.1378, 0.8251, 0.0633], ["C", "2a", 0.1631, 1, 0.4508], ["C", "2a", 0.1885, 0.4618, 0.859], ["C", "2a", 0.1917, 0.1148, 0.0738], ["C", "2a", 0.205, 0.8641, 0.9524], ["C", "2a", 0.2411, 0.0529, 0.9594], ["C", "2a", 0.2675, 0.4765, 0.6282], ["C", "2a", 0.3016, 0.0118, 0.5481], ["C", "2a", 0.3257, 0.906, 0.6504], ["C", "2a", 0.3396, 0.4557, 0.8478], ["C", "2a", 0.3792, 0.4644, 0.732], ["C", "2a", 0.4166, 0.126, 0.5327], ["C", "2a", 0.4271, 0.534, 0.2772], ["C", "2a", 0.4502, 0.639, 0.3794], ["C", "2a", 0.4614, 0.9158, 0.7362], ["H", "2a", 0.1212, 0.8292, 0.8709], ["H", "2a", 0.1584, 0.4567, 0.9484], ["H", "2a", 0.178, 0.1238, 0.8818], ["H", "2a", 0.2406, 0.8119, 0.6606], ["H", "2a", 0.3002, 0.4827, 0.5398], ["H", "2a", 0.3049, 0.7831, 0.9542], ["H", "2a", 0.3214, 0.5403, 0.21], ["H", "2a", 0.3622, 0.0824, 0.9649], ["H", "2a", 0.3637, 0.7313, 0.3907], ["H", "2a", 0.3999, 0.2055, 0.4518], ["H", "2a", 0.4282, 0.4435, 0.9293], ["H", "2a", 0.4987, 0.4615, 0.7232], ["H", "2a", 0.4822, 0.8283, 0.8126], ["O", "2a", 0.096, 0.6889, 0.0952], ["O", "2a", 0.199, 0.2564, 0.1155], ["N", "2a", 0.1323, 0.9754, 0.1272], ["N", "2a", 0.1958, 0.9956, 0.3365], ["I", "2a", 0.0421, 0.5205, 0.3586]], "relaxed_in": "r²SCAN+rVV10", "starting_structure": "a measured one from the Crystallography Open Database"}, "values": {"filled_shells": {"C 2p": {"electrons_per_atom": 2.7, "centre_eV": -5.03, "lower_mark_eV": -9.6, "upper_mark_eV": -1.2}, "H 1s": {"electrons_per_atom": 0.7, "centre_eV": -5.65, "lower_mark_eV": -9.7, "upper_mark_eV": -3.0}, "O 2p": {"electrons_per_atom": 4.6, "centre_eV": -3.81, "lower_mark_eV": -6.9, "upper_mark_eV": -1.1}, "N 2p": {"electrons_per_atom": 3.4, "centre_eV": -4.85, "lower_mark_eV": -10.7, "upper_mark_eV": -1.2}, "I 5p": {"electrons_per_atom": 4.9, "centre_eV": -1.59, "lower_mark_eV": -4.5, "upper_mark_eV": -0.3}}, "shares_within_0.3_eV_of_the_valence_band_top_percent": {"C 2p": 73, "I 5p": 23, "O 2p": 1, "N 2p": 1, "the rest": 1}, "shares_within_0.3_eV_of_the_conduction_band_bottom_percent": {"C 2p": 84, "N 2p": 9, "I 5p": 2, "H 1s": 1, "the rest": 4}, "shares_of_the_highest_filled_state_percent": {"C 2p": 75, "I 5p": 19, "O 2p": 3, "N 2p": 2, "the rest": 1}, "shares_of_the_lowest_empty_state_percent": {"C 2p": 84, "N 2p": 9, "H 1s": 1, "I 5p": 1, "the rest": 4}}, "ground_state": {"method": "r²SCAN+rVV10", "program": "our DFT code", "energy_above_hull_meV_per_atom": 234, "magnetic_order": "none"}, "notes_on_the_results": {"notes": ["What a shell has below the lowest energy that is counted, as in the 2s bands of N, O and F, is left out, so its count can be short. That limit may run through a band here, so the marks and centres of N 2p may depend on it.", "The remaining notes are on the crystal's structure and ground state.", "Its volume ends 7% smaller than in the measured structure from which it began. The calculation leaves out thermal and zero-point expansion."]}, "run_times": {"this_property": ["Our DFT code, r²SCAN+rVV10 single point with density of states (74 atoms, 36 k-points, 245-point k-mesh for the density of states): 4.7 min on 16 vCPUs (Intel Xeon)."]}}